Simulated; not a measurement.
{"formula": "Ba4RhAsBr2", "space_group": "P2/m", "property": "orbital make-up of the electronic states", "method": {"name": "r²SCAN+rVV10, with Löwdin's projections of the states", "program": "our DFT code", "known_error": "In our tests on 61 crystals, our DFT code and VASP agreed within 0.05 eV on a centre and 1 point on a share nine times in ten, but another choice of orbitals often changes a share by 10 to 60% of itself, and typically moves a centre by 0.1 eV, or by 0.3 for an early metal's d and 0.7 for a metal's p."}, "notes": ["Our DFT code projects the states on free atoms' orbitals, made orthogonal by Löwdin's method, and our own script averages over energy, so counts and shares are approximate.", "A shell's centre is the mean energy of the middle 80% of its filled states, over all its element's atoms, and its marks are the means around their 10% and 90% points. Its count includes its share of the bonds, so a formally empty shell has one too.", "Energies are from the valence-band top, and states are counted down to −12 eV, or −17 for Ba 5p, As 4s, As 4p and Br 4p. A shell may have gaps between its marks, so its centre is a mean and needn't be a level. Weight in a distant band can pull a mark far out, and the centre too.", "The shares of the highest filled and the lowest empty state are means over any states that are degenerate with them. Those within 0.3 eV can differ, since a flatter band nearby can outweigh that state.", "The empty d shell of Ba is projected on for the shares, and not for the counts.", "The d shell of Ba is wide enough to take in part of the neighbours' states, so its weight in the filled states can be too high.", "These states are calculated without spin–orbit coupling, which would split Ba 5p and Br 4p."], "caution": "Some of these results are doubtful; see the notes after them.", "structure": {"cell": {"a": 7.987, "b": 4.627, "c": 8.273, "beta": 108.9}, "sites": [["Ba", "2m", 0.2481, 0, 0.7871], ["Ba", "2n", 0.2322, 0.5, 0.2126], ["Rh", "1a", 0, 0, 0], ["As", "1e", 0.5, 0.5, 0], ["Br", "1f", 0, 0.5, 0.5], ["Br", "1g", 0.5, 0, 0.5]], "relaxed_in": "r²SCAN+rVV10", "starting_structure": "a calculated one from the Alexandria database"}, "values": {"filled_shells": {"Ba 5p": {"electrons_per_atom": 6.0, "centre_eV": -13.03, "lower_mark_eV": -13.3, "upper_mark_eV": -12.8}, "Rh 4d": {"electrons_per_atom": 9.2, "centre_eV": -0.62, "lower_mark_eV": -0.9, "upper_mark_eV": -0.4}, "As 4s": {"electrons_per_atom": 1.8, "centre_eV": -8.53, "lower_mark_eV": -10.3, "upper_mark_eV": -8.5}, "As 4p": {"electrons_per_atom": 5.0, "centre_eV": -0.64, "lower_mark_eV": -1.6, "upper_mark_eV": -0.3}, "Br 4p": {"electrons_per_atom": 5.8, "centre_eV": -4.3, "lower_mark_eV": -4.6, "upper_mark_eV": -4.0}}, "shares_within_0.3_eV_of_the_valence_band_top_percent": {"Ba 5d": 35, "As 4p": 22, "Rh 4d": 10, "Br 4p": 2, "the rest": 30}, "shares_within_0.3_eV_of_the_conduction_band_bottom_percent": {"Ba 5d": 72, "As 4p": 3, "Br 4p": 2, "Rh 4d": 1, "the rest": 23}, "shares_of_the_highest_filled_state_percent": {"Ba 5d": 45, "Rh 4d": 5, "As 4p": 4, "Br 4p": 2, "the rest": 43}, "shares_of_the_lowest_empty_state_percent": {"Ba 5d": 73, "Br 4p": 1, "the rest": 26}}, "ground_state": {"method": "r²SCAN+rVV10", "program": "our DFT code", "energy_above_hull_meV_per_atom": 1, "magnetic_order": "none"}, "notes_on_the_results": {"notes": ["The highest energy at which Ba 5p holds most of the states is −12.78 eV, and the next band begins 4.15 eV above that.", "The rest of the states lies in shells that aren't named, such as most elements' outer s, or in no orbital, as between the atoms. At the highest filled state it is so large that the named shells are a poor description. Most metals' empty p shells aren't projected on, so their neighbours' counts and shares take in part of that weight.", "The remaining notes are on the crystal's structure and ground state.", "In our tests on compounds of Rh, Ir, Pd, Pt or Au with oxygen or a halogen, so narrow a gap in r²SCAN+rVV10 was typically 45 to 65% narrower than HSE06's, which may itself be too wide."]}, "run_times": {"this_property": ["Our DFT code, r²SCAN+rVV10 single point with density of states, 2 runs (8 atoms, 96 k-points, 672-point k-mesh for the density of states): 16 to 46 s each on 16 vCPUs.", "Of these, the runs added for the analysis of the shells (methods run: r²SCAN+rVV10) used 4.3 vCPU-minutes.", "Of these, the runs added for the analysis of the band edges (methods run: r²SCAN+rVV10) used 12 vCPU-minutes.", "A calculation may also rest on runs that weren't added for it."]}}